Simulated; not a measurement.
{"formula": "Ca2Ag3USe6", "space_group": "C2/m", "property": "orbital make-up of the electronic states", "method": {"name": "r²SCAN+rVV10, with Löwdin's projections of the states", "program": "our DFT code", "known_error": "In our tests on 61 crystals, our DFT code and VASP agreed within 0.05 eV on a centre and 1 point on a share nine times in ten, but another choice of orbitals often changes a share by 10 to 60% of itself, and typically moves a centre by 0.1 eV, or by 0.3 for an early metal's d and 0.7 for a metal's p."}, "notes": ["Our DFT code projects the states on free atoms' orbitals, made orthogonal by Löwdin's method, and our own script averages over energy, so counts and shares are approximate.", "A shell's centre is the mean energy of the middle 80% of its filled states, over all its element's atoms, and its marks are the means around their 10% and 90% points. Its count includes its share of the bonds, so a formally empty shell has one too.", "Energies are from the valence-band top, and states are counted down to −12 eV, or −17 for U 6d and Se 4p. A shell may have gaps between its marks, so its centre is a mean and needn't be a level. Weight in a distant band can pull a mark far out, and the centre too.", "In reality the 5f states of U are much changed by spin–orbit coupling and by correlation, which are left out, so their figures are only a rough guide.", "The shares of the highest filled and the lowest empty state are means over any states that are degenerate with them. Those within 0.3 eV can differ, since a flatter band nearby can outweigh that state.", "The rest of the states lies in shells that aren't named, such as most elements' outer s, or in no orbital, as between the atoms. Most metals' empty p shells aren't projected on, so their neighbours' counts and shares take in part of that weight.", "The empty d shell of Ca is projected on for the shares, and not for the counts.", "The d shells of Ca and U are wide enough to take in part of the neighbours' states, so their weight in the filled states can be too high.", "These states are calculated without spin–orbit coupling, which would split Se 4p.", "The remaining notes are on the crystal's structure and ground state.", "A partly filled 5f shell has several states in r²SCAN, and a calculation can end in one that is up to 0.1 eV per atom above the lowest, with another gap and another ranking of the magnetic orders.", "The ground state's moments on uranium are the spins alone, without the orbital moments that spin–orbit coupling brings. The real moments on uranium, and their order, may be quite different, or they may vanish.", "r²SCAN puts the filled 5f levels of uranium too high and the empty ones too low, so the real gap may be much wider than r²SCAN's.", "r²SCAN+rVV10 can choose the wrong magnetic order, or give one to a crystal that really has none."], "caution": "The crystal's structure or ground state is in some doubt; see the notes after the results.", "values": {"filled_shells": {"Ag 4d": {"electrons_per_atom": 9.9, "centre_eV": -3.22, "lower_mark_eV": -4.1, "upper_mark_eV": -1.5}, "U 6d": {"electrons_per_atom": 2.6, "centre_eV": null, "lower_mark_eV": null, "upper_mark_eV": -1.4}, "U 5f": {"electrons_per_atom": 2.9, "centre_eV": -0.85, "lower_mark_eV": -2.2, "upper_mark_eV": -0.4}, "Se 4p": {"electrons_per_atom": 4.8, "centre_eV": -2.37, "lower_mark_eV": -4.2, "upper_mark_eV": -0.5}}, "shares_within_0.3_eV_of_the_valence_band_top_percent": {"Se 4p": 66, "Ag 4d": 21, "U 5f": 5, "Ca 3d": 5, "U 6d": 1, "the rest": 4}, "shares_within_0.3_eV_of_the_conduction_band_bottom_percent": {"U 5f": 67, "Se 4p": 22, "Ca 3d": 3, "Ag 4d": 2, "U 6d": 1, "the rest": 5}, "shares_of_the_highest_filled_state_percent": {"Se 4p": 70, "Ag 4d": 20, "U 5f": 3, "Ca 3d": 3, "the rest": 3}, "shares_of_the_lowest_empty_state_percent": {"U 5f": 77, "Se 4p": 13, "Ca 3d": 3, "U 6d": 1, "Ag 4d": 1, "the rest": 6}}, "structure": {"cell": {"a": 7.226, "b": 12.619, "c": 6.65, "beta": 110.23}, "sites": [["Ag", "2a", 0, 0, 0], ["Ag", "4g", 0, 0.3427, 0], ["Ca", "4h", 0, 0.1692, 0.5], ["U", "2d", 0, 0.5, 0.5], ["Se", "4i", 0.2543, 0, 0.738], ["Se", "8j", 0.2397, 0.3409, 0.7546]], "relaxed_in": "r²SCAN+rVV10", "starting_structure": "a calculated one from the Alexandria database"}, "ground_state": {"method": "r²SCAN+rVV10", "program": "our DFT code", "energy_above_hull_meV_per_atom": 31, "magnetic_order": "antiferromagnetic"}, "notes_on_the_results": {"notes": ["Part of U 6d lies far down, among the s bands, which pull its lower mark down to −12.5 eV, and can pull its centre too, which comes out at −4.42 eV, so neither is given as a value.", "The remaining notes are on the crystal's structure and ground state.", "The crystal's relaxation moved far from the starting structure."]}, "run_times": {"this_property": ["Our DFT code, r²SCAN+rVV10 single point with density of states, 2 runs (24 atoms, 4×4×4 k-mesh, 392-point k-mesh for the density of states, spin-polarised): 9.9 to 10 min each on 16 vCPUs (Intel Xeon).", "Of these, the runs added for the analysis of the shells (methods run: r²SCAN+rVV10) used 2.6 vCPU-hours.", "Of these, the runs added for the analysis of the band edges (methods run: r²SCAN+rVV10) used 2.8 vCPU-hours.", "A calculation may also rest on runs that weren't added for it."]}}